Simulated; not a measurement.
{"formula": "Ni5AuZn4", "space_group": "P4/mmm", "property": "Bader charges", "method": {"name": "r²SCAN, with Bader's analysis of the density", "program": "our DFT code", "known_error": "In our tests on over 100 crystals, our DFT code's and VASP's mean charges of an element differed by 0.01 e in the median, and by about 0.3 e at most, in perchlorates, where our DFT code's match a calculation with all the electrons."}, "notes": ["Sites are numbered by element in the order of the structure's list, and are given only where an element's atoms differ by 0.05 e or more.", "A Bader charge is not an oxidation state: in a salt it's usually smaller, and in an alloy it also counts how the atoms share the space.", "Our own script averages the atoms' charges, and gives any maximum of the density on a bond between two like atoms of a non-metal or metalloid to those atoms.", "Electrons between the atoms, as in an electride, count as an atom's unless the density has a maximum there.", "The values leave out spin–orbit coupling."], "structure": {"cell": {"a": 2.88, "c": 14.51}, "sites": [["Ni", "1a", 0, 0, 0], ["Ni", "2g", 0, 0, 0.1919], ["Ni", "2g", 0, 0, 0.3818], ["Au", "1d", 0.5, 0.5, 0.5], ["Zn", "2h", 0.5, 0.5, 0.096], ["Zn", "2h", 0.5, 0.5, 0.2893]], "relaxed_in": "r²SCAN", "starting_structure": "a calculated one from the Alexandria database"}, "values": {"mean_charges_e": {"Ni": -0.12, "Au": -0.37, "Zn": 0.24}, "charges_of_unlike_sites_e": {"Ni1": -0.23, "Ni2": -0.22, "Ni3": 0.04}, "mean_basin_volumes_Å3": {"Ni": 11.7, "Au": 17.4, "Zn": 11.1}}, "ground_state": {"method": "r²SCAN", "program": "our DFT code", "energy_above_hull_meV_per_atom": 35, "magnetic_order": "none"}, "run_times": {"this_property": ["Our DFT code, r²SCAN single point with Bader charges (10 atoms, 864 k-points): 46 s on 4 vCPUs (AMD EPYC)."]}}